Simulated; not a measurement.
{"formula": "TiP4O12", "space_group": "C2/c", "property": "relaxed structure and formation energy", "method": {"name": "r²SCAN", "program": "dft", "known_error": "On oxides and halides in our tests, it missed measured formation enthalpies by 0.07 eV per atom and volumes by 1% on average. Its competing phases and elements may have used any of our builds. Put on one zero, their energies agreed within 0.13 meV per atom in nine of ten, but about one magnetic run in fifty ended in another state."}, "notes": ["The hull is built from a list of measured and predicted phases of these elements, in the same method. Most of those were relaxed by a learned potential and then loosely by DFT, which in a few left the potential's cell as it was.", "In our tests the cohesive energies of 22 transition metals missed by 0.4 eV per atom on average, and a compound carries its elements' errors in proportion.", "A label such as P1 counts that element's sites, in the structure's order.", "The formation energy is relative to ω-Ti (lower in r²SCAN than its usual form), black P (measured enthalpies usually start from red P or else from white P, which lies higher) and O₂ molecules.", "The relaxed crystal is itself among the listed phases, one from the Materials Project.", "The gap in r²SCAN is typically 20 to 30% too narrow, by our tests."], "values": {"formation_energy_eV_per_atom": -2.416, "energy_above_hull_meV_per_atom": 39, "cohesive_energy_eV_per_atom": 5.49, "band_gap_eV": 2.93, "gap_is_direct": true, "least_direct_gap_eV": 2.93, "density_g_per_cm3": 2.82, "volume_Å3_per_atom": 12.62, "magnetic_order": "none", "dimensions_of_bonding": 3, "is_polar": false, "nearest_neighbours_Å": {"P–O": 1.45, "Ti–O": 1.91}, "neighbours": {"Ti": "6 O (2 at 1.91, 2 at 1.95 and 2 at 1.99 Å) [TiO₆ octahedron, angles 85 to 98°]", "P1 and P2": "4 O at 1.45 to 1.64 Å", "O1": "1 P at 1.45 Å", "O2, O4 and O5": "1 P at 1.50 to 1.52 Å and 1 Ti at 1.91 to 1.99 Å (P–O–Ti 135 to 152°)", "O3 and O6": "2 P at 1.57 to 1.64 Å (131 to 139° apart)"}, "lowest_mixture_of_other_formulas": [{"formula": "TiP2O7", "space_group": "P2_1/c", "share_of_atoms": 0.588, "formation_energy_eV_per_atom": -2.691, "structure_is_by_analogy": true}, {"formula": "P2O5", "space_group": "Pnma", "share_of_atoms": 0.412, "formation_energy_eV_per_atom": -2.118, "structure_is_from": "the Materials Project"}], "energy_above_that_mixture_meV_per_atom": 39}, "structure": {"cell": {"a": 8.074, "b": 11.381, "c": 9.364, "beta": 94.24}, "sites": [["Ti", "4e", 0, 0.1165, 0.25], ["P", "8f", 0.046, 0.3277, 0.0349], ["P", "8f", 0.2428, 0.0318, 0.532], ["O", "8f", 0.0046, 0.2877, 0.6084], ["O", "8f", 0.103, 0.2404, 0.1518], ["O", "8f", 0.0976, 0.4066, 0.3963], ["O", "8f", 0.1374, -0.0018, 0.6507], ["O", "8f", 0.1612, 0.1071, 0.415], ["O", "8f", 0.1972, 0.4195, 0.0472]], "relaxed_in": "r²SCAN", "before_relaxation": {"source": "a calculated one from the Materials Project", "space_group": "C2/c", "cell": {"a": 8.259, "b": 11.272, "c": 9.596, "beta": 93.77}, "sites": [["Ti", "4e", 0, 0.107, 0.25], ["P", "8f", 0.0335, 0.3145, 0.0261], ["P", "8f", 0.2466, 0.0293, 0.5344], ["O", "8f", 0.0205, 0.263, 0.6091], ["O", "8f", 0.0967, 0.2337, 0.1467], ["O", "8f", 0.1061, 0.3935, 0.4029], ["O", "8f", 0.144, 0.0032, 0.6552], ["O", "8f", 0.1617, 0.0911, 0.4099], ["O", "8f", 0.1776, 0.4114, 0.0221]]}}, "notes_on_the_results": {"notes": ["DFT reaches this structure both by itself and after a learned potential has taken the relaxation's first steps. No distortion of lower symmetry was looked for, except any that an order of spins or orbitals brings, so the crystal may be unstable against one.", "Through its 6 O, Ti shares corners with 6 P. Through its 4 O, P1 shares corners with 1 Ti and 2 P (P–O–P 131 to 139°). Through its 4 O, P2 shares corners with 2 Ti and 2 P (P–O–P 131 to 139°).", "Another structure of this formula, one from the Materials Project in space group Pbcn, lies 21 meV per atom below the crystal. That structure has a formation energy of −2.438 eV per atom and 13.9 Å³ per atom, and is listed with 68 atoms in its primitive cell. On its own mesh of k-points, that structure's gap is 3.3 eV in r²SCAN.", "No moments survive from a start with parallel spins.", "The band gap is direct, at the zone-boundary point k = (0, 1, 0). The conduction bands are as low at a point near k = (0, 0.67, 0), to within 0.01 eV. Here k is in the reciprocal axes of the conventional cell."]}, "run_times": {"relaxation_and_ground_state": ["The learned potential PET-MAD, first guess at the structure, which DFT may not use (34 atoms): 19 s on 4 vCPUs (Intel Xeon).", "r²SCAN single point, 3 runs (34 atoms): from 9 s (96 k-points) to 12 s (24 k-points, spin-polarised) on 16 vCPUs (AMD EPYC), summing to 31 s.", "r²SCAN relaxation, 2 runs (34 atoms): 12 s (18 k-points, 9 steps) and 16 s (24 k-points, 10 steps) on 16 vCPUs (AMD EPYC).", "r²SCAN single point with band energies, 2 runs (34 atoms, 24 k-points): 13 s (bands at 14 k-points) and 16 s (bands at 73 k-points) on 16 vCPUs (AMD EPYC).", "Together these used 25 vCPU-minutes."]}}